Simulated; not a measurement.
{"material": "amorphous SiO₂/largely crystalline HfO₂ with an oxide layer of 75% Ca and 25% Sr", "family": "dipole layers between amorphous silica and largely crystalline hafnia", "design": {"dopant": "Sr", "codopant": "Ca", "share": 75}, "added_cations_1e14_per_cm2": {"Ca": 5.44, "Sr": 1.81}, "method": "Learned potentials made this structure. NEP89 quenched the two films, and PET-MAD relaxed them, and then, with every mass set to 25 u, melted the middle of the stack at 5000 K, held it at 3200 K for 4.5 ps, cooled it to 1400 K in 9 ps and then to 100 K, and relaxed it. r²SCAN at 500 eV (PAW, Γ point, dipole correction) then relaxed it for up to 12 steps, towards 0.12 eV/Å. Atoms tagged 0 stayed where the potentials put them, and those tagged 2 moved as one body. The undoped stacks' and crystalline oxides' values were calculated beforehand in the DFT code, with the same PAW files. A threshold shift is the vacuum step of a blank, which is the same stack with a layer of HfO₂, less this stack's.", "check_against_measurements": "This method missed its check: for six elements, differences between mean shifts were 0.32 V off, where 0.25 was allowed and predicting no change gives 0.44. That supports a large change's direction, and not its size. The other quantities are unchecked. No measured shift was compared for Ca. Measured with Sr alone, in other stacks: the most negative of five caps of unknown dose (Kirsch et al., Applied Physics Letters, 2008), whose shifts were 0.25 to 0.6 V in size (Sivasubramani et al., VLSI Symposium 2007).", "limits": "There is no silicon channel, gate metal or fixed charge, and the layer was put at the interface by hand. The potentials have no explicit long-range electrostatics. PET-MAD's energies favour large dipoles more than r²SCAN's do, so it probably exaggerates differences between layers. The slab's free faces can set its gap. The melt's height is fixed by an assumed volume for each oxide, which the added thickness mostly repeats.", "note": "This is one small glass. Its step scatters from glass to glass by 0.6 to 1.2 V, depending on the layer, so only the mean of many is a prediction. A state's shares are as the DFT code divides it among the atoms, and another division would give other shares.", "zero_of_the_shifts": "The blank only adds HfO₂ to HfO₂, which should shift nothing, yet its vacuum step lies 0.26 ± 0.05 V from that of the stack with no layer, for an unknown cause. So the zero of these shifts is unsure by about that much, and those from the blank were mostly more negative than the measured ones.", "threshold_shift_of_all_cells_V": {"mean": -0.994, "standard_error": 0.088, "cells": 128, "mean_from_the_stack_with_no_layer": -0.729}, "r2SCAN": {"vacuum_step_hafnia_less_silica_eV": -0.583, "slab_gap_eV": 4.455, "highest_filled_state_shares": {"O": 0.94, "Si": 0.0, "Hf": 0.04, "Ca": 0.02, "Sr": 0.0}, "lowest_empty_state_shares": {"O": 0.41, "Si": 0.0, "Hf": 0.57, "Ca": 0.01, "Sr": 0.0}, "threshold_shift_V": -1.345, "largest_force_left_eV_per_angstrom": 0.078, "dopants": {"Ca": {"effective_coordination_number": 4.98, "oxygen_bond_angstrom": 2.342, "share_of_its_oxygens_on_Si": 0.17, "share_of_its_oxygens_on_Hf": 0.91}, "Sr": {"effective_coordination_number": 6.38, "oxygen_bond_angstrom": 2.595, "share_of_its_oxygens_on_Si": 0.92, "share_of_its_oxygens_on_Hf": 0.31}}, "Si_O_Si_bridges": 44, "oxygens_on_one_Si": 8, "O_O_bonds": 0}, "structure_from_the_learned_potentials": {"cell_angstrom": [10.5, 10.5, 29.0], "elements": "O O O O Si O O Si Si Si O O Si O O O O Si Si O O O O O Si Si O Si O O O O O Si Si Si O Si Si Si Si O O O O O O Si O O O O O O O O O O Si Si Si O O Si O O Si O O O Si O O O O O Hf O O Hf O O O O Hf O O O O O O O Hf O Hf O Hf O O Hf O O Hf Hf Hf Hf O Hf Hf O O Hf O O Hf O O O O O O Hf Hf O Hf O O O O O Hf Hf Hf O O Hf O Hf O O Hf O O O O Ca Sr Ca O O O O Ca Ca Sr Ca Ca O O O", "tags": "1011010000011000100100010110010101111111100011011001010111101110100100012111122221221221111122111222111211122112121221212111211212122222122112221111111111111111", "positions_angstrom": [[0.414, 7.954, 9.998], [8.428, 9.501, 7.534], [1.307, 2.325, 9.647], [0.631, 6.511, 13.114], [6.46, 1.243, 6.057], [7.117, 6.391, 11.347], [7.334, 5.438, 5.774], [0.918, 10.482, 6.572], [5.293, 10.36, 8.302], [8.407, 6.592, 6.233], [3.147, 2.494, 6.14], [9.048, 5.101, 12.452], [6.644, 7.94, 11.102], [2.041, 4.934, 6.111], [6.105, 4.55, 8.024], [6.341, 0.931, 7.65], [5.185, 10.436, 9.932], [0.314, 2.493, 8.384], [7.405, 8.448, 8.229], [1.869, 10.126, 10.157], [0.814, 1.424, 7.294], [8.409, 8.034, 5.402], [5.873, 8.886, 7.841], [4.658, 5.2, 10.232], [0.693, 5.272, 6.978], [4.526, 0.463, 11.33], [5.525, 1.456, 12.177], [3.574, 0.929, 6.186], [9.287, 2.164, 8.777], [5.386, 2.848, 9.909], [3.861, 0.274, 7.661], [3.354, 1.5, 10.937], [2.281, 0.068, 5.674], [0.503, 9.491, 9.381], [0.447, 7.53, 14.408], [0.158, 5.185, 12.323], [6.674, 3.873, 12.122], [1.209, 6.559, 9.754], [8.7, 2.702, 10.144], [7.749, 4.959, 11.499], [1.816, 1.187, 10.676], [7.872, 6.982, 7.725], [10.147, 10.115, 5.623], [5.003, 0.852, 5.387], [6.847, 8.854, 12.368], [0.63, 5.419, 10.771], [0.218, 3.897, 7.643], [6.238, 2.562, 11.26], [9.604, 1.761, 13.781], [9.927, 5.966, 6.207], [1.153, 6.205, 8.206], [5.114, 7.761, 10.566], [7.592, 0.254, 5.397], [0.197, 8.989, 13.821], [3.555, 4.084, 8.151], [9.86, 10.334, 10.042], [4.088, 9.928, 12.487], [7.543, 1.735, 10.727], [0.037, 2.385, 12.679], [6.264, 4.364, 6.392], [4.122, 6.539, 10.931], [1.118, 1.254, 12.16], [2.713, 6.95, 10.186], [4.898, 4.13, 9.065], [9.782, 2.742, 11.306], [6.743, 2.852, 5.943], [3.355, 4.049, 6.525], [8.155, 4.244, 10.078], [0.94, 9.397, 7.776], [4.732, 4.597, 5.837], [8.635, 9.6, 5.924], [7.534, 8.487, 9.838], [4.548, 9.559, 21.797], [0.317, 4.165, 16.528], [8.345, 7.848, 19.916], [8.503, 4.269, 19.988], [9.653, 4.381, 18.198], [7.316, 0.813, 23.557], [2.019, 9.557, 21.591], [0.776, 2.56, 23.179], [7.316, 7.815, 23.569], [2.976, 6.38, 17.771], [7.316, 4.308, 23.563], [4.873, 4.313, 23.606], [4.617, 0.845, 18.138], [4.873, 7.807, 23.608], [4.552, 2.562, 21.792], [2.795, 7.813, 19.973], [8.465, 0.766, 19.944], [8.709, 2.516, 17.935], [10.142, 6.884, 15.629], [8.248, 5.781, 17.886], [6.021, 2.56, 23.186], [9.795, 9.559, 21.8], [2.096, 2.584, 19.511], [6.672, 0.448, 14.767], [7.089, 2.569, 19.352], [4.874, 0.812, 23.608], [7.268, 6.068, 21.608], [6.02, 9.559, 23.189], [0.168, 1.002, 16.522], [0.829, 0.987, 19.551], [4.943, 10.219, 14.445], [0.771, 6.06, 23.182], [1.459, 5.835, 16.401], [2.011, 9.656, 19.456], [8.342, 9.795, 17.797], [3.433, 7.81, 22.077], [6.016, 6.061, 23.189], [0.75, 4.051, 19.411], [4.573, 8.548, 15.447], [8.68, 7.811, 22.09], [5.947, 0.83, 19.688], [7.266, 9.561, 21.604], [7.095, 6.026, 19.497], [4.55, 6.062, 21.789], [10.129, 4.314, 23.61], [3.068, 2.377, 17.777], [2.07, 7.813, 23.555], [5.887, 2.325, 17.633], [9.796, 6.063, 21.796], [2.008, 5.95, 19.509], [7.081, 9.546, 19.374], [3.334, 0.798, 19.908], [3.436, 4.311, 22.074], [5.374, 6.276, 16.658], [5.862, 7.626, 19.151], [2.023, 2.562, 21.591], [3.185, 9.619, 17.833], [2.07, 4.307, 23.548], [4.671, 7.898, 17.459], [3.438, 0.81, 22.074], [8.684, 4.312, 22.089], [10.13, 0.811, 23.608], [9.799, 2.564, 21.796], [0.775, 9.557, 23.181], [0.489, 9.277, 18.234], [8.687, 0.811, 22.086], [2.07, 0.808, 23.545], [3.235, 4.358, 19.909], [9.826, 0.574, 18.281], [2.02, 6.066, 21.595], [10.127, 7.808, 23.613], [7.272, 2.566, 21.602], [3.482, 0.727, 15.32], [1.886, 2.597, 15.761], [2.148, 8.538, 12.185], [9.34, 7.756, 17.671], [5.726, 9.695, 17.738], [6.02, 4.347, 19.345], [1.977, 7.482, 15.087], [0.776, 3.826, 13.023], [4.216, 6.371, 14.653], [1.762, 9.828, 16.043], [8.765, 10.22, 12.258], [8.334, 1.536, 15.649], [4.563, 4.325, 17.538], [0.444, 6.23, 18.247], [3.792, 6.527, 12.484], [2.89, 4.689, 15.646]]}, "structure_after_r2SCAN": {"cell_angstrom": [10.5, 10.5, 29.0], "elements": "O O O O Si O O Si Si Si O O Si O O O O Si Si O O O O O Si Si O Si O O O O O Si Si Si O Si Si Si Si O O O O O O Si O O O O O O O O O O Si Si Si O O Si O O Si O O O Si O O O O O Hf O O Hf O O O O Hf O O O O O O O Hf O Hf O Hf O O Hf O O Hf Hf Hf Hf O Hf Hf O O Hf O O Hf O O O O O O Hf Hf O Hf O O O O O Hf Hf Hf O O Hf O Hf O O Hf O O O O Ca Sr Ca O O O O Ca Ca Sr Ca Ca O O O", "tags": "1011010000011000100100010110010101111111100011011001010111101110100100012111122221221221111122111222111211122112121221212111211212122222122112221111111111111111", "positions_angstrom": [[0.456, 7.977, 10.004], [8.428, 9.501, 7.534], [1.329, 2.358, 9.626], [0.791, 6.564, 12.919], [6.46, 1.243, 6.057], [7.094, 6.439, 11.433], [7.334, 5.438, 5.774], [0.918, 10.482, 6.572], [5.293, 10.36, 8.302], [8.407, 6.592, 6.233], [3.147, 2.494, 6.14], [9.095, 5.193, 12.427], [6.618, 7.965, 11.048], [2.041, 4.934, 6.111], [6.105, 4.55, 8.024], [6.341, 0.931, 7.65], [5.223, 10.474, 9.915], [0.314, 2.493, 8.384], [7.405, 8.448, 8.229], [1.905, 10.171, 10.121], [0.814, 1.424, 7.294], [8.409, 8.034, 5.402], [5.873, 8.886, 7.841], [4.676, 5.187, 10.231], [0.693, 5.272, 6.978], [4.542, 0.523, 11.286], [5.542, 1.492, 12.169], [3.574, 0.929, 6.186], [9.287, 2.164, 8.777], [5.423, 2.862, 9.911], [3.861, 0.274, 7.661], [3.377, 1.562, 10.906], [2.281, 0.068, 5.674], [0.524, 9.515, 9.393], [0.789, 7.46, 14.315], [0.212, 5.219, 12.25], [6.696, 3.932, 12.131], [1.214, 6.569, 9.742], [8.736, 2.738, 10.155], [7.784, 5.012, 11.499], [1.838, 1.225, 10.656], [7.872, 6.982, 7.725], [10.147, 10.115, 5.623], [5.003, 0.852, 5.387], [6.723, 8.898, 12.331], [0.61, 5.388, 10.674], [0.218, 3.897, 7.643], [6.277, 2.603, 11.269], [9.653, 1.817, 13.763], [9.927, 5.966, 6.207], [1.153, 6.205, 8.206], [5.149, 7.757, 10.387], [7.592, 0.254, 5.397], [0.423, 8.942, 13.857], [3.555, 4.084, 8.151], [9.894, 10.356, 10.077], [4.149, 9.92, 12.37], [7.587, 1.787, 10.765], [0.092, 2.443, 12.676], [6.264, 4.364, 6.392], [4.161, 6.561, 10.854], [1.166, 1.306, 12.146], [2.73, 6.931, 10.154], [4.898, 4.13, 9.065], [9.836, 2.813, 11.296], [6.743, 2.852, 5.943], [3.355, 4.049, 6.525], [8.173, 4.287, 10.082], [0.94, 9.397, 7.776], [4.732, 4.597, 5.837], [8.635, 9.6, 5.924], [7.575, 8.487, 9.838], [5.362, 9.46, 21.472], [1.185, 4.048, 16.271], [9.147, 7.769, 19.586], [9.312, 4.161, 19.67], [10.477, 4.302, 17.888], [8.131, 0.714, 23.232], [2.834, 9.458, 21.266], [1.591, 2.46, 22.854], [8.131, 7.716, 23.243], [3.764, 6.299, 17.428], [8.131, 4.209, 23.238], [5.688, 4.214, 23.28], [5.407, 0.721, 17.801], [5.688, 7.708, 23.283], [5.367, 2.462, 21.467], [3.62, 7.712, 19.639], [9.278, 0.668, 19.619], [9.537, 2.423, 17.636], [10.673, 6.614, 15.502], [9.045, 5.684, 17.602], [6.836, 2.461, 22.861], [10.61, 9.46, 21.475], [2.913, 2.488, 19.196], [7.286, 0.177, 14.346], [7.938, 2.458, 19.053], [5.689, 0.713, 23.283], [8.082, 5.969, 21.283], [6.835, 9.46, 22.864], [1.18, 0.951, 16.275], [1.64, 0.9, 19.237], [5.527, 9.979, 14.058], [1.586, 5.961, 22.857], [2.224, 5.747, 16.07], [2.811, 9.562, 19.151], [9.137, 9.781, 17.436], [4.248, 7.71, 21.752], [6.831, 5.961, 22.864], [1.565, 3.947, 19.115], [5.149, 8.378, 15.167], [9.495, 7.712, 21.765], [6.75, 0.746, 19.346], [8.081, 9.462, 21.279], [7.884, 5.915, 19.184], [5.365, 5.963, 21.464], [10.944, 4.214, 23.285], [3.951, 2.31, 17.483], [2.884, 7.714, 23.23], [6.781, 2.142, 17.213], [10.611, 5.964, 21.471], [2.824, 5.847, 19.189], [7.9, 9.473, 19.045], [4.145, 0.698, 19.585], [4.251, 4.212, 21.749], [6.191, 6.181, 16.347], [6.659, 7.517, 18.855], [2.838, 2.463, 21.266], [4.0, 9.529, 17.55], [2.885, 4.208, 23.223], [5.447, 7.766, 17.176], [4.253, 0.711, 21.749], [9.499, 4.213, 21.764], [10.944, 0.712, 23.283], [10.614, 2.464, 21.471], [1.59, 9.458, 22.856], [1.289, 9.184, 17.928], [9.502, 0.712, 21.761], [2.884, 0.709, 23.22], [4.058, 4.264, 19.574], [10.68, 0.523, 17.911], [2.835, 5.967, 21.27], [10.942, 7.709, 23.287], [8.087, 2.466, 21.277], [4.26, 0.602, 15.1], [2.76, 2.474, 15.488], [2.261, 8.556, 12.114], [10.126, 7.679, 17.449], [6.537, 9.572, 17.406], [6.842, 4.21, 18.986], [2.394, 7.462, 14.79], [0.838, 3.888, 12.967], [5.045, 6.231, 14.318], [2.544, 9.687, 15.789], [8.892, 10.184, 12.466], [8.465, 1.401, 15.674], [5.385, 4.221, 17.227], [1.247, 6.131, 17.96], [3.954, 6.616, 12.414], [3.682, 4.657, 15.286]]}, "run_times": ["melt and quench of 2 cells with the learned potential PET-MAD, 64 runs (160 atoms): 1,913 to 5,039 s each on 4 vCPUs (AMD EPYC, Intel Xeon).", "r²SCAN relaxation, 128 runs (160 atoms): 140 to 830 s each on 16 vCPUs (AMD EPYC, Intel Xeon).", "HSE06 single point, 4 runs (160 atoms): 437 to 638 s each on 16 vCPUs (AMD EPYC)."]}